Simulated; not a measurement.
{"formula": "Mn2Cr13S20", "space_group": "P-1", "property": "relaxed structure and formation energy", "method": {"name": "r²SCAN", "program": "dft", "known_error": "On magnetic metals in our tests, it missed measured formation enthalpies by 0.08 eV per atom and volumes by 2% on average. Its competing phases and elements may have used any of our builds. Put on one zero, their energies agreed within 0.13 meV per atom in nine of ten, but about one magnetic run in fifty ended in another state."}, "notes": ["A learned potential took the relaxation's first steps, and DFT finished it. No distortion of lower symmetry was looked for, except any that an order of spins or orbitals brings, so the crystal may be unstable against one.", "The hull is built from a list of measured and predicted phases of these elements, in the same method. Most of those were relaxed by a learned potential and then loosely by DFT, which in a few left the potential's cell as it was.", "In our tests the cohesive energies of 22 transition metals missed by 0.4 eV per atom on average, and a compound carries its elements' errors in proportion.", "A label such as Cr1 counts that element's sites, in the structure's order.", "r²SCAN can give a metal moments that are too large, or that the real one lacks, and can choose the wrong order.", "r²SCAN's large moments on Cr made several metals' volumes over 5% too large in our tests."], "caution": "Some of these results are doubtful; see the notes after them.", "structure": {"cell": {"a": 8.398, "b": 8.286, "c": 9.141, "alpha": 76.46, "beta": 75.05, "gamma": 87.15}, "sites": [["Mn", "2i", 0.1925, 0.1925, 0.1977], ["Cr", "1a", 0, 0, 0], ["Cr", "2i", 0.0503, 0.5339, 0.8099], ["Cr", "2i", 0.1497, 0.6631, 0.3902], ["Cr", "2i", 0.2571, 0.7289, 0.0092], ["Cr", "2i", 0.3517, 0.8643, 0.5877], ["Cr", "2i", 0.3988, 0.3999, 0.4018], ["Cr", "2i", 0.4498, 0.9341, 0.2129], ["S", "2i", -0.0011, 0.2551, 0.805], ["S", "2i", 0.0944, 0.375, 0.3953], ["S", "2i", 0.1073, 0.825, 0.8055], ["S", "2i", 0.1949, 0.9386, 0.4018], ["S", "2i", 0.2027, 0.4555, 0.9998], ["S", "2i", 0.2974, 0.5725, 0.5924], ["S", "2i", 0.3046, 0.0201, 0.003], ["S", "2i", 0.3931, 0.1424, 0.5994], ["S", "2i", 0.4072, 0.6557, 0.2024], ["S", "2i", 0.501, 0.7707, 0.7913]], "relaxed_in": "r²SCAN", "before_relaxation": {"source": "a calculated one from the Materials Project", "space_group": "P-1", "cell": {"a": 7.944, "b": 8.108, "c": 8.768, "alpha": 77.6, "beta": 75.05, "gamma": 88.61}, "sites": [["Mn", "2i", 0.1997, 0.2, 0.2005], ["Cr", "1a", 0, 0, 0], ["Cr", "2i", 0.0364, 0.5194, 0.8346], ["Cr", "2i", 0.1651, 0.6814, 0.3658], ["Cr", "2i", 0.2335, 0.7191, 0.0337], ["Cr", "2i", 0.3654, 0.8804, 0.5649], ["Cr", "2i", 0.3992, 0.3987, 0.3991], ["Cr", "2i", 0.4362, 0.9187, 0.2342], ["S", "2i", 0.0241, 0.2506, 0.7935], ["S", "2i", 0.0923, 0.3842, 0.3951], ["S", "2i", 0.1089, 0.8199, 0.8064], ["S", "2i", 0.1773, 0.9491, 0.4057], ["S", "2i", 0.2235, 0.4511, 0.9955], ["S", "2i", 0.2971, 0.5781, 0.5945], ["S", "2i", 0.3055, 0.0172, 0.0039], ["S", "2i", 0.375, 0.1487, 0.605], ["S", "2i", 0.4226, 0.6496, 0.1933], ["S", "2i", 0.49, 0.7814, 0.7923]]}}, "values": {"formation_energy_eV_per_atom": -1.039, "energy_above_hull_meV_per_atom": 16, "cohesive_energy_eV_per_atom": 4.21, "band_gap_eV": 0.0, "states_at_fermi_level_per_eV_per_atom": 0.12, "unenhanced_sommerfeld_coefficient_mJ_per_K2_per_mol_of_atoms": 0.28, "density_g_per_cm3": 3.97, "volume_Å3_per_atom": 17.07, "magnetic_order": "antiferromagnetic", "kind_of_order_is_decided_in_this_method": false, "net_moment_μB_per_formula_unit": 0.0, "dimensions_of_bonding": 3, "is_polar": false, "nearest_neighbours_Å": {"Cr–S": 2.36, "Mn–S": 2.47}, "neighbours": {"Mn": "6 S at 2.47 to 2.64 Å and 2 Cr at 2.97 Å [MnS₆ octahedron, angles 84 to 97°]", "Cr1 and Cr6": "6 S at 2.43 to 2.59 Å and 2 Cr at 2.95 to 3.04 Å [CrS₆ octahedron, angles 84 to 96°]", "Cr2 and Cr7": "6 S at 2.37 to 2.49 Å and 1 Mn at 2.97 Å [CrS₆ octahedron, angles 83 to 95°]", "Cr3, Cr4 and Cr5": "6 S at 2.36 to 2.47 Å and 1 Cr at 2.95 to 3.04 Å [CrS₆ octahedron, angles 83 to 97°]", "S1, S8 and S9": "4 Cr at 2.38 to 2.45 Å", "S2, S3, S7 and S10": "4 Cr at 2.42 to 2.59 Å and 1 Mn at 2.51 to 2.64 Å", "S4 and S5": "3 Cr at 2.36 to 2.39 Å and 1 Mn at 2.47 Å", "S6": "5 Cr at 2.44 to 2.59 Å"}, "lowest_mixture_of_other_formulas": [{"formula": "Cr3S4", "space_group": "C2/m", "share_of_atoms": 0.6, "formation_energy_eV_per_atom": -1.019, "structure_is_from": "the Materials Project"}, {"formula": "MnCr2S4", "space_group": "Fd-3m", "share_of_atoms": 0.4, "formation_energy_eV_per_atom": -1.108, "structure_is_from": "the Materials Project"}], "energy_above_that_mixture_meV_per_atom": 16}, "notes_on_the_results": {"notes": ["The states at the Fermi level are averaged over about 0.1 eV. Its bands overlap so little that this average may be what gives it most of them, so they and the Sommerfeld coefficient are only rough.", "Through its 6 S, Mn shares faces with 2 Cr, edges with 2 Cr, and corners with 12 Cr. Through its 6 S, each Cr shares faces with 0 to 1 Mn and 0 to 2 Cr, edges with 0 to 2 Mn and 0 to 6 Cr, and corners with 0 to 4 Mn and 2 to 12 Cr (Cr–S–Cr 128 to 133°).", "The formation energy is relative to antiferromagnetic δ-Mn (lower in r²SCAN than its usual form), antiferromagnetic bcc Cr and orthorhombic S₈.", "No other structure of this formula was found to lie lower.", "The magnetic order is undecided, since the lowest states are too close to rank with confidence.", "Against the structure on which the magnetic orders were first compared, the lowest one's relaxation strains the crystal by up to 2.0% and shifts atoms by up to 0.10 Å.", "Any gap is under 0.05 eV, as the valence and conduction bands touch or nearly do.", "Its bands, in r²SCAN, touch or overlap only slightly, and that functional can close a real gap."]}, "run_times": {"relaxation_and_ground_state": ["The learned potential PET-OMat, first guess at the structure, which DFT may not use (35 atoms): 10 s on 4 vCPUs (AMD EPYC).", "r²SCAN single point, 2 runs (35 atoms, spin-polarised): 26 s (18 k-points) and 3.0 min (245 k-points) on 16 vCPUs.", "r²SCAN relaxation (35 atoms, 75 k-points, spin-polarised, 8 steps): 2.5 min on 16 vCPUs (AMD EPYC).", "r²SCAN relaxation (35 atoms, 75 k-points, spin-polarised, 2 steps): 5 s on one H100 GPU.", "r²SCAN single point, 63 runs (spin-polarised): from 35 s (35 atoms, 96 k-points, light settings) to 7.5 min (70 atoms, 135 k-points) on 16 vCPUs (AMD EPYC), summing to 82 min.", "r²SCAN relaxation, 6 runs (spin-polarised): from 99 s (35 atoms, 75 k-points, 6 steps) to 3.7 min (35 atoms, 75 k-points, 10 steps) on 16 vCPUs (AMD EPYC), summing to 15 min.", "r²SCAN single point with band energies, 3 runs (70 atoms, 135 k-points, spin-polarised): from 4.8 min (bands at 45 k-points) to 6.5 min (bands at 130 k-points) on 16 vCPUs (AMD EPYC), summing to 16 min.", "Together these used 32 vCPU-hours and 5 s of an H100."]}}